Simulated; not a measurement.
{"formula": "Li3InBr6", "space_group": "C2/c", "property": "refractive index and optical absorption", "method": {"name": "r²SCAN+rVV10 by independent particles, moved to HSE06's gap, without excitons, local fields, phonons or spin–orbit coupling", "program": "dft", "known_error": "In our tests on 54 crystals with direct gaps over 1.2 eV, it missed the refractive index measured below the gap by 3% on average, while Abbe numbers were about a quarter too high, and absorption near the edge was often only half the measured."}, "notes": ["The onsets share the error of HSE06's gap. In our tests on 31 oxides and halides of Zn, Cd, Ga, In, Ge, Sn or Sb, HSE06's gap was nearly always narrower than the measured one, by 0.55 eV on average.", "The remaining notes are on the crystal's structure and ground state.", "The gap of a halide in r²SCAN+rVV10 is typically 25 to 35% too narrow, by our tests."], "caution": "Some of these results are doubtful; see the notes after them.", "structure": {"cell": {"a": 6.699, "b": 11.599, "c": 12.857, "beta": 100.45}, "sites": [["Li", "4e", 0, 0.5905, 0.25], ["Li", "8f", 0.2395, 0.4202, 0.4995], ["In", "4c", 0.25, 0.25, 0], ["Br", "8f", 0.1193, 0.2525, 0.6204], ["Br", "8f", 0.1278, 0.4162, 0.1232], ["Br", "8f", 0.1336, 0.0852, 0.1219]], "relaxed_in": "r²SCAN+rVV10", "starting_structure": "a calculated one from the Materials Project"}, "values": {"refractive_index_at_long_wavelengths": 1.91, "electronic_permittivity": 3.65, "refractive_index_at_589_nm": 1.96, "refractive_index_at_589_nm_by_polarisation": {"at 5° from c": 1.95, "nearly perpendicular to the bc plane": 1.96, "along b": 1.97}, "birefringence_at_long_wavelengths": 0.015, "birefringence_at_589_nm": 0.018, "abbe_number": 25, "onset_of_direct_absorption_at_1_per_μm_eV": 4.01, "onset_above_band_gap_eV": 0.1, "onset_of_direct_absorption_at_10_per_μm_eV": 4.21, "direct_absorption_at_589_nm_per_μm": 0, "efficiency_of_an_ideal_solar_cell_0.5_μm_thick_by_direct_absorption_percent": 0.0}, "ground_state": {"method": "r²SCAN+rVV10", "program": "dft", "energy_above_hull_meV_per_atom": 3, "magnetic_order": "none"}, "notes_on_the_results": {"notes": ["Every transition is moved up by 0.65 eV, which makes the least direct gap 3.98 eV, as in HSE06. The band gap in HSE06 is 3.91 eV, and without phonons nothing is absorbed between the two.", "The transition across r²SCAN+rVV10's least direct gap, at Γ, is allowed: its Kane energy 2|p|²/m is 1.38 eV, as a mean over polarisations. Another strong transition lies only 0.06 eV higher, and isn't counted.", "The polarisations' onsets lie close together: their spread, from where one reaches 1 per μm to where all do, is 0.06 eV.", "Up to 11 eV, the mean ε₂, smoothed by 0.1 eV, has peaks of 2.1 at 5.4 eV, 5.9 at 8.3 eV and 6.4 at 10.5 eV.", "Spin–orbit coupling, which is left out, narrows the band gap by 0.07 eV, and may move the onsets by as much."]}, "run_times": {"this_property": ["HSE06 single point with band energies (20 atoms, 12 k-points, bands at 6 k-points): 14 s on 16 vCPUs (AMD EPYC).", "r²SCAN+rVV10 single point with independent-particle optics (20 atoms, 45 k-points, 154 bands, k·p interpolation between the k-points): 70 s on 16 vCPUs (Intel Xeon).", "r²SCAN+rVV10 single point with independent-particle optics (20 atoms, 45 k-points, 1 k-point for the optics, 40 empty bands): 11 s on 16 vCPUs (AMD EPYC).", "Together these used 25 vCPU-minutes."]}}